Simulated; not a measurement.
{"material": "amorphous Ge₃₅As₂₈Se₃₇", "family": "selector and phase-change alloys", "design": {"base": "Ge", "second": "Se", "second_percent": 37, "third": "As", "third_percent": 28, "fourth": null, "fourth_percent": 0}, "nominal_atomic_percent": {"As": 28.0, "Ge": 35.0, "Se": 37.0}, "method": "One cell of this glass, which learned potentials quenched from the melt and DFT then relaxed. One cell's values scatter about the glass's. The melts were cooled under a load, which was chosen to bring six trial glasses near their measured densities. So fast a quench leaves more disorder than a real glass has, and the composition may really crystallise or unmix. VASP then calculated the cells in r²SCAN+rVV10 at one k-point, without spin. A learned potential proposes how the ions follow a strain or a field, and directions in which it slides are pinned. That can leave one cell's modulus a fifth too high. The moduli are Voigt's averages, an upper bound. Neighbours are counted within 0.4 Å of the sum of their covalent radii but not across four-membered rings, and their means are over the atoms. The mean bond length averages each kind of bond's median. The formation energy is from the elements' crystals and molecules, with no correction. The electrons' responses are plain r²SCAN's. The spectrum is of independent electrons on a finer mesh, with the empty bands raised by HSE06's shift. Tauc's line is fitted where α is 100,000 to 400,000 per cm. The index is at 1550 nm, from that spectrum alone. The index leaves out the defects' absorption, below the Tauc gap or under 0.25 eV in r²SCAN. A nearly gapless cell's index can be a fifth from the others'.", "check_against_measurements": {"summary": "Against measurements on chalcogenide films and glasses, this method's mean error, and its root-mean-square error in a change, were: density 3% low and 4% (32 cases, and 1 with no value); Young's modulus 14% low and 20% (32 cases); index 7% high and 11% (18 cases); dielectric constant κ 4% high and 24% (8 cases, and 2 with no value); Tauc gap 22% low and 29% (27 cases). Over amorphous materials of all sorts, they were 1% high and 2% for 50 bond lengths, and 1% high and 13% for 53 coordination numbers. Between like materials the Tauc gap did no better than predicting no change. There were too few cases to judge dielectric constant κ. No formation energy or thermal conductivity was compared.", "properties": {"density": {"bar": "met", "least_change_taken_as_resolved": "10%"}, "Young's modulus": {"bar": "missed, with an error in a change of 20%, against a bar of 13% and 44% for predicting no change", "least_change_taken_as_resolved": "22%"}, "refractive index": {"bar": "missed, with an error in a change of 11%, against a bar of 3.5% and 22% for predicting no change", "least_change_taken_as_resolved": "13%"}, "mean bond length": {"bar": "missed, with an error in a change of 2.7% among films, against a bar of 2% and 22% for predicting no change", "least_change_taken_as_resolved": "4%"}, "mean coordination number": {"bar": "missed, with an error in a change of 13% (15% among films), against a bar of 10% and 69% for predicting no change", "least_change_taken_as_resolved": "17%"}}, "failed": {"Tauc gap, between like materials": "an error in a change of 29%, against a bar of 9% and 24% for predicting no change"}}, "atoms_in_the_cell": {"As": 28, "Ge": 35, "Se": 37}, "density_g_per_cm3": 4.819, "youngs_modulus_gpa": 29.639, "mean_coordination": 3.0, "mean_bond_length_angstrom": 2.474, "formation_energy_ev_per_atom": -0.043, "bulk_modulus_gpa": 20.451, "shear_modulus_gpa": 11.776, "failures": [], "structure_from_the_learned_potential": {"cubic_cell_side_angstrom": 13.763, "positions_angstrom": {"As": [[6.024, 4.32, 1.837], [2.206, 3.088, 2.29], [11.184, 5.673, 3.172], [2.085, 7.92, 12.821], [10.225, 0.798, 9.471], [9.065, 5.966, 0.465], [7.879, 11.36, 6.699], [7.5, 7.366, 13.101], [2.711, 9.161, 9.002], [11.302, 1.854, 11.504], [4.636, 0.925, 13.362], [10.924, 6.656, 6.491], [10.917, 0.272, 13.358], [9.521, 8.653, 6.023], [1.704, 5.45, 1.839], [10.367, 12.08, 9.756], [0.002, 11.409, 12.242], [7.724, 0.689, 2.954], [8.53, 13.56, 12.909], [0.725, 13.596, 0.659], [1.672, 5.467, 13.067], [5.695, 12.137, 7.73], [6.96, 11.55, 4.405], [0.857, 2.268, 0.402], [7.756, 3.245, 0.411], [10.899, 7.9, 2.141], [13.202, 9.695, 7.373], [10.698, 4.989, 10.38]], "Ge": [[13.012, 5.046, 1.7], [11.021, 8.626, 11.693], [4.339, 3.558, 6.885], [6.651, 9.312, 10.626], [12.619, 2.177, 5.717], [3.148, 12.991, 0.658], [3.147, 9.776, 3.562], [8.079, 0.599, 10.627], [11.428, 12.096, 12.015], [5.633, 9.46, 4.296], [6.875, 0.904, 0.634], [5.122, 9.868, 12.755], [0.386, 12.659, 10.127], [8.103, 11.099, 12.293], [0.972, 4.168, 8.175], [5.151, 9.781, 8.513], [10.242, 4.344, 7.517], [6.77, 3.977, 4.287], [4.176, 3.017, 0.859], [3.052, 1.328, 9.319], [9.076, 8.627, 3.608], [5.524, 6.223, 0.277], [3.621, 7.505, 5.581], [11.51, 10.051, 5.59], [2.255, 13.089, 4.645], [12.512, 9.264, 3.46], [12.754, 6.264, 4.946], [11.832, 7.93, 8.341], [12.536, 11.723, 8.575], [5.363, 2.452, 9.352], [8.796, 6.391, 9.531], [13.436, 1.286, 10.338], [11.109, 12.48, 5.425], [0.196, 12.727, 2.98], [10.691, 6.262, 12.517]], "Se": [[5.715, 1.759, 3.747], [3.144, 7.464, 10.747], [3.885, 12.273, 2.818], [8.968, 10.996, 3.219], [9.088, 13.44, 6.385], [2.357, 2.161, 7.073], [6.321, 12.77, 10.043], [12.867, 6.436, 13.513], [7.962, 5.415, 7.588], [9.738, 8.759, 9.493], [10.358, 10.3, 13.323], [13.259, 9.293, 11.056], [12.939, 13.234, 6.766], [1.693, 2.471, 10.911], [2.307, 7.253, 7.6], [2.579, 12.747, 9.214], [4.145, 4.665, 12.717], [0.368, 4.455, 5.59], [4.062, 8.147, 0.621], [13.587, 10.608, 1.853], [9.076, 2.654, 2.332], [5.815, 8.353, 6.601], [4.351, 4.92, 4.972], [12.781, 2.639, 8.382], [2.646, 10.884, 5.711], [6.143, 2.018, 7.119], [12.502, 2.759, 1.415], [3.162, 11.266, 12.718], [10.286, 2.946, 5.554], [6.752, 6.676, 10.783], [6.65, 10.877, 0.481], [12.696, 6.194, 9.762], [0.526, 7.893, 4.231], [7.076, 2.752, 10.952], [6.929, 7.725, 3.155], [11.673, 13.603, 3.393], [4.433, 4.64, 8.981]]}}, "structure_relaxed_by_dft": {"cubic_cell_side_angstrom": 13.76, "positions_angstrom": {"As": [[6.017, 4.456, 1.864], [2.145, 3.003, 2.298], [11.116, 5.656, 3.17], [2.094, 7.899, 12.841], [10.37, 0.533, 9.344], [9.049, 6.029, 0.663], [7.856, 11.406, 6.704], [7.439, 7.243, 13.023], [2.859, 9.133, 9.188], [11.267, 1.68, 11.45], [4.598, 1.025, 13.36], [11.234, 6.919, 6.526], [10.78, 0.085, 13.279], [9.584, 8.666, 6.069], [1.631, 5.383, 1.874], [10.429, 11.842, 9.623], [13.631, 11.198, 12.251], [7.738, 0.749, 2.749], [8.375, 13.445, 12.716], [0.581, 13.641, 0.558], [1.506, 5.479, 13.073], [5.677, 12.305, 7.673], [7.015, 11.646, 4.392], [0.893, 2.286, 0.285], [7.811, 3.639, 0.321], [10.866, 7.907, 2.156], [13.351, 9.633, 7.268], [10.875, 4.705, 9.612]], "Ge": [[12.936, 5.081, 1.646], [10.705, 8.343, 11.733], [4.354, 3.432, 6.979], [6.619, 9.032, 10.8], [12.822, 2.354, 5.819], [3.032, 13.136, 0.613], [3.073, 10.145, 3.463], [8.222, 0.625, 10.428], [11.317, 11.884, 11.942], [5.586, 9.584, 4.246], [6.924, 1.098, 0.413], [4.958, 9.849, 12.929], [0.375, 12.536, 10.175], [7.839, 10.941, 12.451], [1.217, 4.001, 8.586], [5.284, 9.902, 8.603], [10.16, 4.823, 7.193], [6.756, 3.958, 4.358], [4.207, 3.032, 0.961], [3.233, 1.146, 9.135], [9.056, 8.617, 3.66], [5.383, 6.249, 0.27], [3.683, 7.452, 5.633], [11.546, 10.11, 5.634], [2.08, 13.261, 4.635], [12.468, 9.312, 3.474], [12.809, 6.241, 4.827], [11.888, 8.09, 8.635], [12.656, 11.585, 8.52], [5.538, 2.463, 9.759], [8.843, 6.314, 9.599], [13.458, 1.154, 10.366], [11.147, 12.546, 5.47], [0.055, 12.874, 2.935], [10.728, 5.81, 12.508]], "Se": [[5.736, 1.779, 3.673], [3.48, 7.486, 10.903], [3.796, 12.554, 2.814], [8.998, 10.978, 3.229], [9.106, 13.473, 6.417], [2.277, 2.162, 6.935], [6.352, 12.899, 9.934], [12.833, 6.698, 13.645], [7.922, 5.611, 7.496], [9.1, 8.778, 9.798], [10.136, 10.182, 13.284], [13.015, 9.083, 11.112], [13.003, 13.242, 6.807], [1.729, 2.396, 10.757], [2.311, 7.384, 7.621], [2.553, 12.575, 9.277], [4.025, 4.651, 12.757], [0.431, 4.536, 5.63], [3.855, 8.06, 0.848], [13.492, 10.702, 1.867], [9.094, 2.724, 2.215], [5.78, 8.525, 6.588], [4.354, 4.77, 5.0], [12.83, 2.602, 8.459], [2.63, 11.091, 5.683], [6.175, 2.002, 7.317], [12.436, 2.834, 1.027], [3.154, 11.426, 12.741], [10.417, 3.065, 5.651], [6.977, 5.884, 11.047], [6.556, 10.753, 0.726], [12.924, 5.984, 9.602], [0.546, 7.905, 4.086], [7.964, 2.936, 10.613], [6.87, 7.748, 3.269], [11.546, 13.74, 3.437], [4.412, 4.633, 8.995]]}}, "run_times": ["melt and quench on a learned NEP in LAMMPS, and an anneal on PET-MAD-S 1.6, 6 runs (100 atoms): 1,130 to 1,218 s each on 4 vCPUs (AMD EPYC).", "r²SCAN+rVV10 relaxation in VASP, 6 runs (100 atoms): 415 to 1,268 s each on 16 vCPUs (AMD EPYC).", "r²SCAN response to a field in VASP, 4 runs (100 atoms): 1,187 to 5,014 s each on 16 vCPUs (AMD EPYC, Intel Xeon).", "r²SCAN+rVV10 force constants in VASP, 4 runs (100 atoms): 465 to 720 s each on 16 vCPUs (AMD EPYC, Intel Xeon).", "r²SCAN+rVV10 elastic constants in VASP, 6 runs (100 atoms): 629 to 1,464 s each on 16 vCPUs (AMD EPYC, Intel Xeon).", "HSE06 levels in VASP, 4 runs (100 atoms): 105 to 282 s each on 16 vCPUs (AMD EPYC, Intel Xeon).", "r²SCAN optical spectrum in VASP, 4 runs (100 atoms): 333 to 699 s each on 16 vCPUs (AMD EPYC)."]}